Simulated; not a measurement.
{"formula": "Nd3WO6(BO3)", "space_group": "P6_3", "property": "piezoelectric response", "method": {"name": "r²SCAN, from the Berry phases and stresses of strained cells, the Born charges and the vibrations at Γ, at 0 K", "program": "our DFT code", "known_error": "In our tests of r²SCAN on three crystals like wurtzite, d₃₃ was 2 to 20% from the measured one, and a soft crystal's coefficients, or those whose electrons' and atoms' parts largely cancel, can be much further off; none of those tests used our PAW files with 4f in the core."}, "notes": ["The coefficients are the independent ones of one domain, in Voigt's notation, with x along a and y in the plane of a and b. e is for a held strain, and d for a free crystal. Both change sign in the inverted crystal.", "The values leave out spin–orbit coupling.", "The remaining notes are on the crystal's structure and ground state.", "Nd is calculated as trivalent, with its 4f electrons held in the core, so their moment and levels are left out. Its PAW file is pslibrary's, regenerated with an added f projector that was set by agreement with VASP.", "The gap in r²SCAN is usually too narrow, but the 4f levels that are left out, above all Pr's and Tb's, can really lie inside a wide gap, and make the real one narrower still.", "The ground state's values with spin–orbit coupling are our DFT code's without it, plus the changes that VASP finds in r²SCAN, since our DFT code can't add it with our PAW files that hold 4f electrons in the core."], "values": {"largest_longitudinal_e_C_per_m2": 0.74, "largest_longitudinal_d_pC_per_N": 4.2, "largest_shear_d_pC_per_N": 8.6, "size_of_hydrostatic_d_pC_per_N": 4.0, "largest_longitudinal_g_mV_m_per_N": 30.9, "largest_thickness_coupling_k2_percent": 1.9, "largest_shear_thickness_coupling_k2_percent": 3.3, "largest_clamped_film_e31f_C_per_m2": 0.4, "largest_harvesting_figure_GPa": 1.3, "e_C_per_m2": {"e14": -0.17, "e15": 0.49, "e31": 0.48, "e33": 0.63}, "d_pC_per_N": {"d14": -3.0, "d15": 8.6, "d31": 0.9, "d33": 2.2}, "elastic_constants_GPa": {"C11": 221, "C12": 97.0, "C13": 89.9, "C33": 213, "C44": 56.6}}, "structure": {"cell": {"a": 8.709, "c": 5.532}, "sites": [["Nd", "6c", 0.0841, 0.3589, 0], ["W", "2b", "1/3", "2/3", 0.4588], ["B", "2a", 0, 0, 0.3425], ["O", "6c", 0.046, 0.1755, 0.3505], ["O", "6c", 0.1389, 0.621, 0.2329], ["O", "6c", 0.2003, 0.7288, 0.6615]], "relaxed_in": "r²SCAN", "starting_structure": "a calculated one from the Materials Project"}, "ground_state": {"method": "r²SCAN", "program": "our DFT code", "energy_above_hull_meV_per_atom": 0, "magnetic_order_without_4f_moments": "none"}, "notes_on_the_results": {"notes": ["The longitudinal e is largest in size along any direction 40° from c, at +0.74 C/m². Of that, −0.02 comes from the electrons with the atoms held, and +0.76 from the atoms' shifts, to which the vibration at 167 cm⁻¹ (64% O and 26% Nd, by kinetic energy) gives +0.42.", "A plate's most nearly longitudinal thickness vibration has a coupling k² of up to 1.9%, with the plate's normal along any direction 42° from c. Along it, the static permittivity with the cell held is 15.2, and the stiffness against stretching is 210 GPa. A shear thickness vibration's k² is up to 3.3%, with the normal along any direction normal to c. Its motion is along (x, y, z) = (0.00, 0.00, 1.00) if the normal lies along x, with an e of 0.49 C/m² in size and a stiffness at zero field of 56.6 GPa. The static permittivity along that normal is 13.6.", "In a film that its substrate holds in the plane, the transverse coefficient e₃₁,f, which is the charge on its faces for a stretch in the plane, is up to 0.40 C/m² in size, with the film's normal along any direction 61° from c. With that normal, e₃₁,f is −0.40 C/m² for a stretch along (x, y, z) = (−0.46, 0.34, 0.82) if the normal lies between x and z, against +0.01 for one across that. Of the −0.40, +0.03 comes from the electrons with the atoms held, and −0.43 from the atoms' shifts, to which the vibration at 683 cm⁻¹ (95% O, by kinetic energy) gives −0.23. The harvesting figure e₃₁,f²/ε is up to 1.3 GPa, with the normal along any direction 62° from c, where the film's relative permittivity is 14.6.", "In size, the largest longitudinal d is 4.2 pC/N, along any direction 49° from c. The largest voltage coefficient g of a plate with electrodes on its faces, which is d over the free crystal's permittivity, both along its normal, is 30.9 mV m/N, along any direction 51° from c. The largest shear coefficient of any cut is 8.6 pC/N in size, with the field along any direction normal to c, and the shear in a plane that contains the field. The hydrostatic coefficient, which is the polarisation that an equal pressure on all sides gives, is 4.0 pC/N in size. For a field along the polar axis, in whichever sense gives the larger result, the least of the three principal strain coefficients is 0.9 pC/N, so the crystal swells in every direction."]}, "run_times": {"this_property": ["Our DFT code, r²SCAN DFPT Γ-point phonons, permittivity and Born charges with their ground state (28 atoms, 36 k-points, 4×4×4 k-mesh for the field's response in a reduced basis): 20 min on 16 vCPUs (Intel Xeon).", "Our DFT code, r²SCAN single point with Berry-phase polarisation, 3 runs (28 atoms, 45 k-points): 29 to 59 s each on 4 vCPUs (Intel Xeon), summing to 2.4 min.", "Our DFT code, r²SCAN single point with Berry-phase polarisation, 2 runs (28 atoms, 45 k-points): 14 s each on 16 vCPUs (AMD EPYC).", "Together these used 5.7 vCPU-hours."]}}